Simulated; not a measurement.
{"material": "amorphous Ge₃₉As₂₆Te₃₅", "family": "selector and phase-change alloys", "design": {"base": "Ge", "second": "Te", "second_percent": 35, "third": "As", "third_percent": 26, "fourth": null, "fourth_percent": 0}, "nominal_atomic_percent": {"As": 26.0, "Ge": 39.0, "Te": 35.0}, "method": "One cell of this glass, which learned potentials quenched from the melt and DFT then relaxed. One cell's values scatter about the glass's. The melts were cooled under a load, which was chosen to bring six trial glasses near their measured densities. So fast a quench leaves more disorder than a real glass has, and the composition may really crystallise or unmix. VASP then calculated the cells in r²SCAN+rVV10 at one k-point, without spin. A cell counts as relaxed if no force is over 0.15 eV/Å. A learned potential proposes how the ions follow a strain or a field, and directions in which it slides are pinned. That can leave one cell's modulus a fifth too high. The moduli are Voigt's averages, an upper bound. Neighbours are counted within 0.4 Å of the sum of their covalent radii but not across four-membered rings, and their means are over the atoms. The mean bond length averages each kind of bond's median. The formation energy is from the elements' crystals and molecules, whose runs had their own cutoff and k-meshes, with no correction. The electrons' responses are plain r²SCAN's. The spectrum is of independent electrons on a finer mesh, with the empty bands raised by HSE06's shift. Tauc's line is fitted where α is 100,000 to 400,000 per cm. The index is at 1550 nm, from that spectrum alone. The index leaves out the defects' absorption, below the Tauc gap or under 0.25 eV in r²SCAN. A nearly gapless cell's index can be a fifth from the others'.", "check_against_measurements": {"summary": "Against measurements on chalcogenide films and glasses, this method's mean error, and its root-mean-square error in a change, were: density 3% low and 4% (32 cases, and 1 with no value); Young's modulus 14% low and 20% (32 cases); index 7% high and 11% (18 cases); dielectric constant κ 4% high and 24% (8 cases, and 2 with no value); Tauc gap 22% low and 29% (27 cases). Over amorphous materials of all sorts, they were 1% high and 2% for 50 bond lengths, and 1% high and 13% for 53 coordination numbers. Between like materials the Tauc gap did no better than predicting no change. There were too few cases to judge dielectric constant κ. No formation energy or thermal conductivity was compared.", "properties": {"density": {"bar": "met", "least_change_taken_as_resolved": "10%"}, "Young's modulus": {"bar": "missed, with an error in a change of 20%, against a bar of 13% and 44% for predicting no change", "least_change_taken_as_resolved": "22%"}, "refractive index": {"bar": "missed, with an error in a change of 11%, against a bar of 3.5% and 22% for predicting no change", "least_change_taken_as_resolved": "13%"}, "mean bond length": {"bar": "missed, with an error in a change of 2.7% among films, against a bar of 2% and 22% for predicting no change", "least_change_taken_as_resolved": "4%"}, "mean coordination number": {"bar": "missed, with an error in a change of 13% (15% among films), against a bar of 10% and 69% for predicting no change", "least_change_taken_as_resolved": "17%"}}, "failed": {"Tauc gap, between like materials": "an error in a change of 29%, against a bar of 9% and 24% for predicting no change"}}, "atoms_in_the_cell": {"As": 26, "Ge": 39, "Te": 35}, "density_g_per_cm3": 5.343, "youngs_modulus_gpa": 32.728, "mean_coordination": 3.08, "mean_bond_length_angstrom": 2.586, "formation_energy_ev_per_atom": 0.086, "bulk_modulus_gpa": 23.115, "shear_modulus_gpa": 12.946, "failures": [], "structure_from_the_learned_potential": {"cubic_cell_side_angstrom": 14.224, "positions_angstrom": {"As": [[2.591, 2.154, 3.196], [5.851, 3.006, 2.257], [1.295, 2.631, 11.686], [2.291, 12.033, 3.785], [12.233, 7.253, 6.984], [10.447, 5.019, 13.381], [9.969, 8.055, 6.357], [7.799, 5.273, 4.794], [11.225, 6.164, 9.024], [13.46, 14.126, 3.242], [2.006, 10.984, 7.286], [13.254, 3.262, 10.868], [0.214, 4.521, 4.633], [13.079, 3.442, 2.871], [2.076, 1.778, 0.784], [4.558, 4.092, 13.029], [6.044, 8.97, 2.069], [5.543, 14.021, 10.149], [9.739, 8.837, 0.339], [3.203, 11.88, 1.495], [11.315, 5.136, 3.113], [8.948, 6.817, 8.249], [5.72, 5.812, 9.441], [4.789, 0.932, 3.052], [3.313, 5.499, 2.438], [10.93, 11.552, 12.082]], "Ge": [[6.372, 3.264, 4.676], [7.651, 1.362, 5.789], [12.505, 3.634, 13.189], [12.542, 7.296, 2.37], [14.175, 0.475, 0.965], [12.239, 5.23, 5.527], [2.795, 13.228, 7.895], [11.341, 10.709, 0.174], [3.809, 0.007, 0.996], [14.176, 11.757, 3.13], [11.504, 8.236, 10.331], [10.871, 10.836, 3.865], [8.765, 4.728, 6.99], [1.521, 0.16, 4.147], [13.479, 11.212, 10.977], [3.169, 13.497, 10.355], [9.525, 10.196, 7.975], [1.283, 0.178, 11.618], [11.957, 1.067, 10.853], [0.945, 6.381, 3.034], [10.848, 3.438, 6.546], [6.254, 5.872, 13.287], [3.966, 9.541, 6.548], [7.509, 13.202, 4.625], [9.479, 3.119, 9.852], [2.422, 8.027, 9.566], [5.126, 7.992, 12.636], [4.836, 8.031, 10.116], [3.856, 4.744, 10.714], [11.511, 7.108, 0.04], [6.079, 1.837, 11.704], [9.461, 4.368, 1.361], [4.61, 5.882, 7.103], [2.747, 5.383, 14.222], [8.706, 12.98, 11.966], [1.449, 10.304, 9.636], [5.302, 11.249, 2.618], [6.617, 11.746, 10.632], [3.8, 7.892, 2.062]], "Te": [[2.28, 7.176, 7.105], [5.995, 9.787, 8.576], [9.974, 2.005, 4.587], [7.428, 6.085, 1.423], [1.583, 6.068, 11.007], [11.856, 1.335, 0.045], [8.16, 2.057, 1.392], [5.638, 13.961, 13.358], [8.75, 12.861, 9.275], [3.255, 11.117, 11.378], [12.29, 10.146, 8.687], [13.782, 10.053, 1.075], [9.686, 12.083, 5.82], [5.357, 11.759, 5.194], [6.152, 7.226, 5.412], [13.119, 10.526, 5.144], [2.039, 8.778, 3.759], [10.967, 1.417, 8.295], [13.841, 13.64, 9.727], [8.005, 5.74, 11.431], [1.161, 0.67, 6.662], [2.752, 8.101, 13.813], [9.439, 9.403, 11.478], [10.84, 12.598, 1.888], [0.598, 12.747, 13.543], [0.142, 4.646, 0.614], [2.824, 2.652, 9.51], [8.82, 1.551, 11.961], [9.938, 8.499, 3.04], [7.29, 2.943, 8.248], [5.281, 14.017, 7.51], [7.45, 12.563, 2.016], [6.252, 9.985, 13.821], [4.099, 3.588, 5.979], [13.153, 7.913, 12.337]]}}, "structure_relaxed_by_dft": {"cubic_cell_side_angstrom": 14.217, "positions_angstrom": {"As": [[2.564, 2.125, 3.359], [5.859, 2.996, 2.327], [1.209, 2.589, 11.639], [2.224, 11.99, 3.765], [12.413, 7.102, 7.163], [10.311, 5.054, 13.42], [10.204, 7.835, 6.279], [7.949, 5.218, 4.813], [11.259, 6.112, 9.153], [13.373, 14.087, 3.136], [1.934, 10.911, 7.245], [13.217, 3.182, 10.706], [0.311, 4.201, 4.74], [13.024, 3.593, 2.821], [2.026, 2.006, 0.93], [4.729, 4.029, 13.021], [5.981, 9.11, 2.004], [5.547, 13.956, 10.032], [9.539, 9.077, 0.185], [3.058, 12.011, 1.416], [11.225, 5.17, 3.404], [9.039, 6.823, 8.238], [5.701, 5.821, 9.486], [4.768, 0.926, 3.148], [3.841, 5.479, 2.53], [10.926, 11.727, 12.019]], "Ge": [[6.51, 3.197, 4.742], [7.739, 1.247, 5.865], [12.587, 3.877, 13.073], [12.169, 7.423, 2.468], [14.102, 0.685, 0.919], [12.393, 5.114, 5.678], [2.764, 13.125, 7.851], [11.262, 10.869, 0.116], [3.707, 0.174, 1.036], [14.127, 11.719, 3.007], [11.546, 8.244, 10.377], [10.783, 11.013, 3.829], [8.886, 4.675, 7.024], [1.415, 0.103, 4.166], [13.458, 11.146, 10.984], [3.185, 13.405, 10.321], [9.589, 9.964, 7.78], [1.262, 0.163, 11.494], [11.952, 0.979, 10.932], [1.454, 5.864, 3.187], [10.957, 3.303, 6.616], [6.384, 5.865, 13.234], [3.917, 9.516, 6.51], [7.556, 13.244, 4.365], [9.539, 3.042, 9.87], [2.415, 7.988, 9.573], [5.206, 7.984, 12.591], [4.832, 8.041, 10.109], [3.859, 4.724, 10.763], [11.212, 7.231, 0.084], [6.007, 1.892, 11.506], [9.425, 4.322, 1.455], [4.802, 5.888, 7.154], [2.875, 5.152, 0.196], [8.616, 12.976, 11.945], [1.357, 10.237, 9.588], [5.189, 11.361, 2.498], [6.617, 11.712, 10.564], [3.814, 7.9, 2.008]], "Te": [[2.428, 7.063, 7.093], [5.942, 9.8, 8.506], [10.052, 1.974, 4.56], [7.41, 6.076, 1.415], [1.573, 6.047, 11.066], [11.798, 1.594, 0.016], [8.155, 1.991, 1.529], [5.366, 14.098, 13.279], [8.739, 12.821, 9.271], [3.111, 11.057, 11.456], [12.32, 10.1, 8.628], [13.661, 10.045, 0.946], [9.597, 12.134, 5.848], [5.441, 11.712, 5.065], [6.475, 7.228, 5.605], [13.042, 10.587, 5.087], [1.756, 8.524, 3.546], [10.931, 1.235, 8.327], [13.765, 13.512, 9.674], [8.355, 5.708, 11.516], [1.188, 0.679, 6.694], [2.809, 7.894, 13.766], [9.48, 9.532, 11.447], [10.771, 12.794, 1.822], [0.463, 12.924, 13.499], [0.02, 5.23, 0.957], [2.769, 2.708, 9.478], [8.685, 1.549, 11.975], [9.707, 8.758, 2.938], [7.325, 2.974, 8.298], [5.243, 13.923, 7.394], [7.403, 12.499, 1.775], [6.106, 10.104, 13.749], [4.27, 3.6, 6.103], [13.08, 7.793, 12.463]]}}, "run_times": ["melt and quench on a learned NEP in LAMMPS, and an anneal on PET-MAD-S 1.6, 6 runs (100 atoms): 882 to 932 s each on 4 vCPUs (AMD EPYC).", "r²SCAN+rVV10 relaxation in VASP, 6 runs (100 atoms): 569 to 894 s each on 16 vCPUs (AMD EPYC, Intel Xeon).", "r²SCAN response to a field in VASP, 3 runs (100 atoms): 2,244 to 3,474 s each on 16 vCPUs (AMD EPYC).", "r²SCAN+rVV10 force constants in VASP, 3 runs (100 atoms): 507 to 655 s each on 16 vCPUs (AMD EPYC).", "r²SCAN+rVV10 elastic constants in VASP, 6 runs (100 atoms): 757 to 1,023 s each on 16 vCPUs (AMD EPYC, Intel Xeon).", "HSE06 levels in VASP, 4 runs (100 atoms): 235 to 334 s each on 16 vCPUs (AMD EPYC, Intel Xeon).", "r²SCAN optical spectrum in VASP, 4 runs (100 atoms): 407 to 571 s each on 16 vCPUs (AMD EPYC, Intel Xeon).", "r²SCAN response to a field in VASP, with no result: 88 s on 16 vCPUs (Intel Xeon)."]}